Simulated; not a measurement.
{"formula": "Li2CaSiO4", "space_group": "I-42m", "property": "relaxed structure and formation energy", "method": {"name": "r²SCAN", "program": "dft", "known_error": "On oxides and halides in our tests, it missed measured formation enthalpies by 0.07 eV per atom and volumes by 1% on average. Its competing phases and elements may have used one too. Put on one zero, their energies agreed within 0.13 meV per atom in nine of ten, but about one magnetic run in fifty ended in another state."}, "notes": ["A learned potential took the relaxation's first steps, and DFT finished it. No distortion of lower symmetry was looked for, except any that an order of spins or orbitals brings, so the crystal may be unstable against one.", "The hull is built from a list of measured and predicted phases of these elements, in the same method. Most of those were relaxed by a learned potential and then loosely by DFT, which in a few left the potential's cell as it was.", "The formation energy is relative to bcc Li, fcc Ca, diamond Si and O₂ molecules.", "Our list of phases has no other structure of this formula, so none was compared.", "The gap in r²SCAN is typically 20 to 30% too narrow, by our tests."], "structure": {"cell": {"a": 5.029, "c": 6.459}, "sites": [["Li", "4d", 0, 0.5, 0.25], ["Ca", "2a", 0, 0, 0], ["Si", "2b", 0, 0, 0.5], ["O", "8i", 0.1905, 0.1905, 0.3571]], "relaxed_in": "r²SCAN", "before_relaxation": {"source": "a measured one from the Crystallography Open Database", "space_group": "I-42m", "cell": {"a": 5.047, "c": 6.486}, "sites": [["Li", "4d", 0, 0.5, 0.25], ["Ca", "2a", 0, 0, 0], ["Si", "2b", 0, 0, 0.5], ["O", "8i", 0.189, 0.189, 0.358]]}}, "values": {"formation_energy_eV_per_atom": -2.91, "energy_above_hull_meV_per_atom": 0, "cohesive_energy_eV_per_atom": 5.57, "band_gap_eV": 6.22, "gap_is_direct": false, "least_direct_gap_eV": 6.73, "density_g_per_cm3": 2.97, "volume_Å3_per_atom": 10.21, "magnetic_order": "none", "dimensions_of_bonding": 3, "is_polar": false, "nearest_neighbours_Å": {"Si–O": 1.64, "Li–O": 1.95, "Ca–O": 2.39}, "neighbours": {"Li": "4 O at 1.95 Å [LiO₄, with angles of 97 and 139°]", "Ca": "8 O (4 at 2.39 and 4 at 2.68 Å) [distorted CaO₈ triangular dodecahedron]", "Si": "4 O at 1.64 Å [SiO₄ tetrahedron]", "O": "1 Si at 1.64 Å, 2 Li at 1.95 Å and 2 Ca at 2.39 and 2.68 Å"}, "shortest_distances_of_other_pairs_Å": {"Li–Ca": 2.99, "Li–Si": 2.99, "Li–Li": 3.23, "Ca–Si": 3.23}, "lowest_mixture_of_other_formulas": [{"formula": "Li4SiO4", "space_group": "P-1", "share_of_atoms": 0.562, "formation_energy_eV_per_atom": -2.551, "structure_is_from": "the Materials Project"}, {"formula": "Ca2SiO4", "space_group": "Pnma", "share_of_atoms": 0.438, "formation_energy_eV_per_atom": -3.327, "structure_is_from": "the Materials Project"}], "energy_above_that_mixture_meV_per_atom": -19}, "measured": ["Measured at an unlisted temperature: a = 5.047 Å and c = 6.486 Å (Gard and West, Journal of Solid State Chemistry 7, 422, 1973; COD 1529968). The relaxed volume is 1.1% smaller. In the measured cell, the relaxed fractional coordinates put every atom within 0.02 Å of its measured place.", "The measured first step of the 4f–5d absorption, at the band's low-energy edge, of dilute Eu²⁺ in this crystal is 2.73 eV (assessed by Dorenbos, Journal of Materials Chemistry C, 2023).", "The measured Stokes shift of dilute Eu²⁺ in this crystal is 0.14 eV (assessed by Dorenbos, Journal of Materials Chemistry C, 2023).", "The measured 5d–4f emission of dilute Eu²⁺ in this crystal is 2.59 eV, from absorption less the Stokes shift (assessed by Dorenbos, Journal of Materials Chemistry C, 2023).", "Measured: volume 10.33 Å³/atom (diffraction)."], "notes_on_the_results": {"notes": ["Through its 4 O, Li shares edges with 4 Ca, and corners with 4 Li (Li–O–Li 131°) and 4 Si. Through its 8 O, Ca shares edges with 8 Li and 2 Si, and corners with 8 Ca and 4 Si. Through its 4 O, Si shares edges with 2 Ca, and corners with 8 Li and 4 Ca.", "The relaxed crystal is itself among the listed phases, one from the Materials Project, and the Materials Project or the COD lists a sample in its space group.", "No moments survive from a start with parallel spins.", "The band gap is indirect, from the zone-boundary point k = (0, 0, 1) to Γ. The least direct gap lies at Γ. Here k is in the reciprocal axes of the conventional cell."]}, "run_times": {"relaxation_and_ground_state": ["r²SCAN single point, 2 runs (8 atoms): 6 s (5×5×5 k-mesh, spin-polarised) and 7 s (8×8×8 k-mesh) on 4 vCPUs (AMD EPYC).", "r²SCAN relaxation (8 atoms, 5×5×5 k-mesh, 5 steps): 6 s on 4 vCPUs (AMD EPYC).", "r²SCAN single point with band energies, 2 runs (8 atoms, 5×5×5 k-mesh): 5 s (bands at 12 k-points) and 8 s (bands at 94 k-points) on 4 vCPUs (AMD EPYC).", "Together these used 2.1 vCPU-minutes."]}}